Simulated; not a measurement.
{"formula": "Na3Cd2OsO6", "space_group": "C2/m", "property": "band gap", "method": {"name": "HSE06, without phonons or spin–orbit coupling", "program": "dft", "known_error": "In our one test on a magnet of a 4d or 5d metal HSE06's gap was about 2 eV wider than the measured one, and in 44 magnetic insulators of 3d metals it missed by 0.7 eV on average."}, "notes": ["Whether the gap is direct is judged in the zone of the magnetic cell, which is twice as large as the crystal's primitive cell and folds its bands.", "Excitations within a partly filled d shell can absorb light far below this gap.", "Spin–orbit coupling, which is left out, may change this gap.", "The remaining notes are on the crystal's structure and ground state.", "The magnetic orders were compared without spin–orbit coupling, which is strong on Os, and can change which is lowest.", "r²SCAN can choose the wrong magnetic order, or give one to a crystal that really has none."], "caution": "The crystal's structure or ground state is in some doubt; see the notes after the results.", "values": {"band_gap_eV": 2.51, "gap_type": "indirect", "least_direct_gap_eV": 2.58, "band_gap_with_spin_orbit_eV": null}, "structure": {"cell": {"a": 5.689, "b": 9.801, "c": 5.674, "beta": 110.15}, "sites": [["Na", "2a", 0, 0, 0], ["Na", "4g", 0, 0.3332, 0], ["Cd", "4h", 0, 0.1669, 0.5], ["Os", "2d", 0, 0.5, 0.5], ["O", "4i", 0.2816, 0, 0.7071], ["O", "8j", 0.2161, 0.3551, 0.7157]], "relaxed_in": "r²SCAN", "starting_structure": "a calculated one, made by putting other elements into a structure from the Materials Project or the Crystallography Open Database and relaxing it with the learned potential PET-OMat"}, "ground_state": {"method": "r²SCAN", "program": "dft", "energy_above_hull_meV_per_atom": 0, "band_gap_eV": 1.31, "band_gap_with_spin_orbit_eV": 1.2, "magnetic_order": "antiferromagnetic"}, "notes_on_the_results": {"notes": ["HSE06 with spin–orbit coupling isn't set up here for magnets. The change that the coupling makes in r²SCAN would leave a gap of 2.39 eV, but what it does to this partly filled shell there needn't hold in HSE06.", "The remaining notes are on the crystal's structure and ground state.", "A non-collinear magnetic order, of which none was calculated, is likely to be lower."]}, "run_times": {"this_property": ["HSE06 single point with band energies (24 atoms, 32 k-points, bands at 8 k-points, spin-polarised): 68 s on 16 vCPUs (Intel Xeon)."]}}